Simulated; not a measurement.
{"material": "IrO₂ on Ge(110)", "family": "metallic compounds on silicon and germanium", "design": {"semiconductor": "Ge", "face": "(110)", "contact": "IrO2"}, "name": "IrO₂ on Ge(110)", "semiconductor": "Ge", "semiconductor_face": "(110)", "contact": "IrO2", "contact_structure": "rutile type", "contact_space_group": "P4_2/mnm", "spin": "none, so any magnetic order is left out", "terminating_element": null, "segregated_element": null, "method": "Periodic cells of alternating semiconductor and contact, each with two interfaces and its own orientation of the contact, which takes the strain. The learned potential PET-MAD chose each cell's endings and arrangement. Our DFT code then relaxed all but the semiconductor's middle in r²SCAN (PAW, 480 eV). A barrier joins r²SCAN's Fermi level to the bulk's HSE06 band edges through the electrostatic potential in that middle, with spin–orbit coupling in the valence edge. It and the interface energy are means of the cell's two interfaces. The interface energy is against the bulk semiconductor and the strained contact, whose strain energy is the learned potential's, at the chemical potentials given, which are in the middle of any range that is left free, and against the pure element for any added atoms. That with no reservoir has each cell at the potentials that favour it least, of those that the two crystals allow. A relaxation has settled once its forces are under 0.12 eV/Å and the next step promises under 0.03 eV, or once they are under 0.35 eV/Å and two steps have gained under 0.03 eV.", "check_against_measurements": {"summary": "This method failed its comparison with measurements on such contacts. Against published barriers of 12 compound contacts on Si and Ge, half of them sputtered nitrides and most with one reading, it was 0.30 eV off (root mean square). The difference between two contacts was 0.36 eV off, which is worse than the 0.26 eV of predicting none, and had the right sign in only 7 of 18 pairs that differ by 0.2 eV or more. Three of the nitrides, including the worst miss, had an amorphous layer at the interface, which the calculation lacks, but it fails without them too. SiGe and interface energies are unchecked. So these values are this method's, and aren't known to be a real contact's.", "properties": {}}, "known_limit": "In the comparison with measurements, six of the seven contacts on Ge whose electron barriers were calculated under 0.35 eV measure 0.49 to 0.60 eV. So a low calculated electron barrier on Ge, or a high one for holes, is probably not a real contact's.", "notes": ["every interface is clean and at 0 K; the search lets the outer 3 to 4 Å of each crystal mix, which for a reactive metal can take up most or all of the contact, as that may be only 11 Å thick", "the search is short and can miss the lowest arrangement, and the barriers have no image lowering or band bending", "the k-mesh is shifted to leave out the zone's centre, so states at a band's very edge aren't sampled; a negative barrier means that the Fermi level lies in the band, and its size is rough", "VASP supplied the band edges' small steps from the k-mesh to the true extrema, and the spin–orbit shift"], "caution": "Some of these results are doubtful; see the notes after them.", "electron_barrier_eV": 0.21, "hole_barrier_eV": 0.45, "hse06_band_gap_eV": 0.65, "interface_energy_J_per_m2": -1.94, "interface_energy_with_no_reservoir_J_per_m2": -0.69, "values_are": "means over the cells", "cells_without_a_result": 0, "barrier_standard_error_eV": 0.52, "barrier_standard_error_is": "from the difference between a cell's two interfaces", "chemical_potentials_against_the_elements_eV": {"Ge": 0.0, "Ir": -1.42, "O": -0.71}, "cells": [{"contact_face": "(100)", "contact_strains_percent": [3.7, 3.3], "area_angstrom2": 45.6, "formula": "Ge51Ir18O46", "electron_barrier_eV": 0.21, "hole_barrier_eV": 0.45, "interface_energy_J_per_m2": -1.94, "rough_electron_barriers_at_the_semiconductors_upper_and_lower_faces_from_the_field_in_its_middle_eV": [-0.31, 0.73], "k_mesh": [6, 4, 1], "largest_force_eV_per_angstrom": 0.095, "relaxation_settled": true, "thickest_mixed_layer_angstrom": 3.3, "contact_atoms": 64, "contact_atoms_over_3.6_angstrom_from_the_semiconductors": 33, "structure_from_the_learned_potential": {"lattice_angstrom": [[0.0, 5.676, 0.0], [-8.027, 0.0, 0.0], [-2.933, 0.454, 40.019]], "species": ["O", "O", "O", "O", "O", "O", "Ir", "Ir", "Ir", "O", "O", "O", "O", "O", "O", "Ge", "Ge", "Ge", "O", "Ge", "Ge", "Ge", "Ge", "O", "Ge", "Ge", "Ge", "Ge", "Ge", "Ge", "Ge", "Ge", "Ge", "Ge", "Ge", "Ge", "Ge", "Ge", "Ge", "Ge", "Ge", "Ge", "Ge", "Ge", "Ge", "Ge", "Ge", "Ge", "Ge", "Ge", "Ge", "Ge", "Ge", "Ge", "Ge", "Ge", "Ge", "Ge", "Ge", "Ge", "Ge", "Ge", "Ge", "Ge", "O", "O", "Ge", "Ge", "Ge", "Ge", "O", "O", "O", "O", "O", "O", "Ir", "Ir", "Ir", "O", "O", "O", "O", "O", "O", "Ir", "Ir", "Ir", "O", "O", "O", "O", "O", "O", "Ir", "Ir", "Ir", "O", "O", "O", "O", "O", "O", "Ir", "Ir", "Ir", "O", "O", "O", "O", "O", "O", "Ir", "Ir", "Ir"], "cartesian_positions_angstrom": [[-6.191, 0.114, -15.889], [-0.856, 3.875, -15.88], [-3.509, 2.034, -15.869], [-0.827, 1.053, -15.454], [-6.214, 2.967, -15.37], [-3.641, 4.991, -15.134], [-7.033, 1.29, -14.62], [-1.654, 5.11, -14.594], [-4.384, 3.162, -14.532], [-7.842, 5.32, -13.744], [-5.212, 1.48, -13.658], [-2.569, 3.555, -13.488], [-2.413, 0.769, -13.252], [-7.953, 2.528, -13.151], [-5.339, 4.272, -13.038], [-4.209, 0.191, -12.907], [-7.098, 4.078, -12.725], [-1.695, 2.305, -12.525], [-7.826, 4.438, -11.183], [-4.154, 0.562, -10.453], [-6.165, 1.971, -10.388], [-1.9, 1.503, -10.141], [-7.818, 0.132, -9.959], [-4.101, 4.608, -9.709], [-1.94, 2.853, -8.061], [-6.082, 2.755, -8.046], [-4.047, 4.102, -7.981], [-7.986, 4.307, -7.994], [-6.02, 1.419, -6.02], [-2.007, 1.419, -6.02], [-4.013, 0.0, -6.02], [0.0, 0.0, -6.02], [-4.013, 4.257, -4.013], [0.0, 4.257, -4.013], [-2.007, 2.838, -4.013], [-6.02, 2.838, -4.013], [-2.007, 1.419, -2.007], [-6.02, 1.419, -2.007], [0.0, 0.0, -2.007], [-4.013, 0.0, -2.007], [0.0, 4.257, 0.0], [-4.013, 4.257, 0.0], [-6.02, 2.838, 0.0], [-2.007, 2.838, 0.0], [-6.02, 1.419, 2.007], [-2.007, 1.419, 2.007], [-4.013, 0.0, 2.007], [0.0, 0.0, 2.007], [-4.013, 4.257, 4.013], [0.0, 4.257, 4.013], [-2.007, 2.838, 4.013], [-6.02, 2.838, 4.013], [-2.007, 1.419, 6.02], [-6.02, 1.419, 6.02], [0.0, 0.0, 6.02], [-4.013, 0.0, 6.02], [-4.074, 4.207, 7.94], [-2.046, 2.844, 8.032], [-8.022, 4.27, 8.075], [-6.019, 2.772, 8.11], [-0.039, 0.204, 9.977], [-3.632, 5.286, 10.059], [-2.049, 1.475, 10.073], [-6.151, 1.627, 10.343], [-4.975, 0.312, 11.162], [-3.619, 3.926, 11.236], [-0.393, 4.613, 11.97], [-2.223, 3.009, 12.028], [-6.78, 2.976, 12.286], [-4.565, 5.424, 12.93], [-7.906, 1.946, 13.193], [-2.889, 5.71, 13.25], [-5.453, 3.879, 13.281], [-5.486, 1.039, 13.758], [-0.221, 4.967, 13.761], [-2.762, 2.986, 13.763], [-7.309, 0.836, 14.711], [-4.594, 2.676, 14.739], [-1.983, 4.641, 14.74], [-1.116, 0.61, 15.55], [-3.809, 4.35, 15.551], [-6.427, 2.439, 15.573], [-3.762, 1.492, 16.029], [-1.096, 3.429, 16.026], [-6.48, 5.294, 16.038], [-4.639, 5.55, 16.881], [-1.945, 1.778, 16.868], [-7.297, 3.657, 16.866], [-5.479, 3.911, 17.718], [-2.797, 0.125, 17.706], [-0.119, 2.022, 17.707], [-5.476, 1.081, 18.184], [-2.801, 2.969, 18.179], [-0.126, 4.859, 18.17], [-7.303, 0.825, 19.015], [-4.627, 2.718, 19.021], [-1.952, 4.608, 19.014], [-3.782, 4.363, 19.852], [-1.105, 0.571, 19.847], [-6.458, 2.47, 19.852], [-6.462, 5.308, 20.327], [-3.785, 1.523, 20.33], [-1.106, 3.413, 20.322], [-4.629, 5.555, 21.164], [-1.945, 1.766, 21.155], [-7.301, 3.664, 21.162], [-5.478, 3.919, 21.999], [-2.8, 0.129, 21.995], [-0.11, 2.013, 21.977], [-5.476, 1.06, 22.485], [-2.792, 2.961, 22.46], [-0.108, 4.851, 22.487], [-7.308, 0.842, 23.327], [-4.629, 2.718, 23.292], [-1.952, 4.606, 23.297]]}, "structure_relaxed_in_r2scan": {"lattice_angstrom": [[0.0, 5.676, 0.0], [-8.027, 0.0, 0.0], [-2.939, 0.458, 39.955]], "species": ["O", "O", "O", "O", "O", "O", "Ir", "Ir", "Ir", "O", "O", "O", "O", "O", "O", "Ge", "Ge", "Ge", "O", "Ge", "Ge", "Ge", "Ge", "O", "Ge", "Ge", "Ge", "Ge", "Ge", "Ge", "Ge", "Ge", "Ge", "Ge", "Ge", "Ge", "Ge", "Ge", "Ge", "Ge", "Ge", "Ge", "Ge", "Ge", "Ge", "Ge", "Ge", "Ge", "Ge", "Ge", "Ge", "Ge", "Ge", "Ge", "Ge", "Ge", "Ge", "Ge", "Ge", "Ge", "Ge", "Ge", "Ge", "Ge", "O", "O", "Ge", "Ge", "Ge", "Ge", "O", "O", "O", "O", "O", "O", "Ir", "Ir", "Ir", "O", "O", "O", "O", "O", "O", "Ir", "Ir", "Ir", "O", "O", "O", "O", "O", "O", "Ir", "Ir", "Ir", "O", "O", "O", "O", "O", "O", "Ir", "Ir", "Ir", "O", "O", "O", "O", "O", "O", "Ir", "Ir", "Ir"], "cartesian_positions_angstrom": [[-6.195, 0.114, -15.87], [-0.857, 3.87, -15.854], [-3.509, 2.035, -15.845], [-0.833, 1.051, -15.424], [-6.217, 2.974, -15.334], [-3.659, 5.014, -15.052], [-7.04, 1.29, -14.6], [-1.656, 5.111, -14.562], [-4.391, 3.163, -14.503], [-7.83, 5.3, -13.765], [-5.216, 1.474, -13.665], [-2.557, 3.539, -13.478], [-2.409, 0.776, -13.233], [-7.958, 2.525, -13.134], [-5.351, 4.264, -13.017], [-4.214, 0.189, -12.931], [-7.109, 4.076, -12.727], [-1.689, 2.305, -12.504], [-7.832, 4.434, -11.182], [-4.153, 0.555, -10.457], [-6.166, 1.951, -10.375], [-1.88, 1.473, -10.135], [-7.801, 0.118, -9.961], [-4.087, 4.636, -9.676], [-1.934, 2.855, -8.06], [-6.089, 2.758, -8.047], [-4.048, 4.08, -7.965], [-7.984, 4.302, -7.994], [-6.02, 1.419, -6.02], [-2.007, 1.419, -6.02], [-4.013, 0.0, -6.02], [0.0, 0.0, -6.02], [-4.013, 4.257, -4.013], [0.0, 4.257, -4.013], [-2.007, 2.838, -4.013], [-6.02, 2.838, -4.013], [-2.007, 1.419, -2.007], [-6.02, 1.419, -2.007], [0.0, 0.0, -2.007], [-4.013, 0.0, -2.007], [0.0, 4.257, 0.0], [-4.013, 4.257, 0.0], [-6.02, 2.838, 0.0], [-2.007, 2.838, 0.0], [-6.02, 1.419, 2.007], [-2.007, 1.419, 2.007], [-4.013, 0.0, 2.007], [0.0, 0.0, 2.007], [-4.013, 4.257, 4.013], [0.0, 4.257, 4.013], [-2.007, 2.838, 4.013], [-6.02, 2.838, 4.013], [-2.007, 1.419, 6.02], [-6.02, 1.419, 6.02], [0.0, 0.0, 6.02], [-4.013, 0.0, 6.02], [-4.065, 4.213, 7.948], [-2.039, 2.822, 8.062], [-8.028, 4.262, 8.087], [-6.007, 2.763, 8.102], [0.008, 0.196, 9.977], [-3.632, 5.254, 10.092], [-2.033, 1.435, 10.121], [-6.088, 1.614, 10.358], [-4.96, 0.263, 11.203], [-3.576, 3.82, 11.14], [-0.375, 4.629, 12.008], [-2.192, 3.016, 12.048], [-6.775, 2.954, 12.276], [-4.578, 5.434, 13.007], [-7.915, 1.949, 13.189], [-2.88, 5.696, 13.184], [-5.449, 3.866, 13.244], [-5.504, 1.058, 13.769], [-0.169, 4.943, 13.789], [-2.758, 2.966, 13.754], [-7.323, 0.848, 14.719], [-4.607, 2.686, 14.726], [-1.977, 4.648, 14.712], [-1.135, 0.63, 15.523], [-3.855, 4.412, 15.448], [-6.435, 2.462, 15.56], [-3.774, 1.512, 16.027], [-1.101, 3.443, 16.017], [-6.488, 5.308, 16.042], [-4.643, 5.565, 16.867], [-1.953, 1.791, 16.854], [-7.3, 3.67, 16.857], [-5.47, 3.922, 17.688], [-2.795, 0.132, 17.676], [-0.124, 2.031, 17.682], [-5.471, 1.085, 18.185], [-2.795, 2.972, 18.172], [-0.122, 4.864, 18.167], [-7.309, 0.834, 18.998], [-4.632, 2.726, 19.002], [-1.957, 4.616, 18.994], [-3.793, 4.366, 19.829], [-1.116, 0.578, 19.82], [-6.47, 2.478, 19.828], [-6.47, 5.311, 20.312], [-3.794, 1.529, 20.318], [-1.116, 3.418, 20.308], [-4.637, 5.563, 21.144], [-1.952, 1.772, 21.131], [-7.308, 3.674, 21.141], [-5.48, 3.93, 21.98], [-2.797, 0.127, 21.959], [-0.108, 2.016, 21.939], [-5.479, 1.068, 22.471], [-2.789, 2.966, 22.44], [-0.104, 4.857, 22.475], [-7.314, 0.851, 23.297], [-4.633, 2.721, 23.262], [-1.954, 4.608, 23.264]]}}], "notes_on_the_results": {"notes": ["at electron barriers under 0.28 eV the Fermi level is inside r²SCAN's own conduction band, whose electrons may hold the barrier up", "at hole barriers under 0.02 eV the Fermi level is inside r²SCAN's own valence band, whose holes may hold the barrier up", "in its cell the two crystals have mixed, so the interface isn't abrupt: the barrier there is that of the mixed layer found, and not of the contact's own crystal and face, and the interface energy includes the heat of that reaction, as far as this thin cell and short search let it go", "the search could add or remove atoms at the chemical potentials given, as if from a reservoir, and the interface energy includes what that gained; had the two crystals been their only source, with pure elements left over, the same cells would give −0.69 J/m², or less if those elements reacted in turn"]}, "run_times": ["structure search with the learned potential PET-MAD (115 atoms): 638 s on 16 vCPUs (AMD EPYC).", "r²SCAN relaxation in our DFT code (115 atoms): 147 s on 16 vCPUs (Intel Xeon).", "r²SCAN single point in our DFT code (115 atoms): 948 s on 16 vCPUs (Intel Xeon)."]}